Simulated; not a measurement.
{"formula": "UIrGa", "space_group": "P-62m", "property": "electric field gradients and quadrupole couplings", "method": {"name": "r²SCAN", "program": "dft", "known_error": "These runs use the DFT code's usual PAW data, as the ground state did."}, "notes": ["The gradients are for atoms at rest. Vzz is the tensor's principal value of largest size. A coupling is the size of eQVzz/h, for the isotope's tabulated quadrupole moment Q (Stone, IAEA, INDC(NDS)-0833, 2021). A site's number counts its element's sites in the structure's order.", "Spin–orbit coupling is left out, which can move the gradients at and beside U and Ir. In our tests it moved some heavy elements' by next to nothing, and Bi's in Bi₂Se₃ by over half.", "The remaining notes are on the crystal's structure and ground state.", "A partly filled 5f shell has several states in r²SCAN, and a calculation can end in one that is up to 0.1 eV per atom above the lowest, with another gap and another ranking of the magnetic orders. In our tests, r²SCAN's volumes for metals with moments on uranium ran from 4% too small to 7% too large.", "DFT can miss strong correlation in the 5f bands of uranium, so the real states at the Fermi level may be quite different.", "r²SCAN can give a metal moments that are too large, or that the real one lacks, and can choose the wrong order."], "caution": "Some of these results are doubtful; see the notes after them.", "values": {"sites": {"U": {"Vzz_1e21_V_per_m2": null}, "Ir1": {"Vzz_1e21_V_per_m2": -2.84, "asymmetry": 0.03, "Vzz_axis": "at right angles to c", "isotope": "191Ir", "quadrupole_coupling_size_MHz": 56.1, "highest_NQR_line_MHz": 28.1}, "Ir2": {"Vzz_1e21_V_per_m2": 41.0, "asymmetry": 0.04, "Vzz_axis": "along c", "isotope": "191Ir", "quadrupole_coupling_size_MHz": 809, "highest_NQR_line_MHz": 405}, "Ga": {"Vzz_1e21_V_per_m2": -5.5, "asymmetry": 0.35, "isotope": "69Ga", "quadrupole_coupling_size_MHz": 22.7, "highest_NQR_line_MHz": 11.6}}}, "structure": {"cell": {"a": 7.019, "c": 3.991}, "sites": [["U", "3f", 0.4216, 0, 0], ["Ir", "1a", 0, 0, 0], ["Ir", "2d", "1/3", "2/3", 0.5], ["Ga", "3g", 0.7604, 0, 0.5]], "relaxed_in": "r²SCAN", "starting_structure": "a calculated one from the Open Quantum Materials Database"}, "ground_state": {"method": "r²SCAN", "program": "dft", "energy_above_hull_meV_per_atom": 0, "magnetic_order": "antiferromagnetic", "kind_of_order_is_decided_in_this_method": false}, "notes_on_the_results": {"notes": ["In 10²¹ V/m², Vzz comes out as +24.9 (asymmetry 0.73) at U. That isn't given as a value, since the f shell may be partly filled, and this calculation can't be relied on for which of its orbitals are filled.", "By Löwdin's projections in the DFT code, Ir1's d orbitals hold 7.94 electrons, and dxy + dx²−y² − (dxz + dyz)/2 − dz² is −0.03, with z along the axis of Vzz; Ir2's d orbitals hold 7.84 electrons, and dxy + dx²−y² − (dxz + dyz)/2 − dz² is +0.02, with z along the axis of Vzz. These counts move charge from anions to cations, so they compare only between sites with like neighbours, and to about 0.03 electron. A positive imbalance makes Vzz more positive, but uneven p orbitals, which aren't counted, often outweigh it.", "The gradient at Ir1 and Ir2 is less sure than the known error says.", "At Ga, a coarser mesh of k-points may change the gradient by up to a quarter, or by 0.04 × 10²¹ V/m² where it is small.", "The gradients are those of the magnetic state, whose order, uneven filling of the orbitals or slight distortion can give a site a gradient or an asymmetry that the structure's symmetry forbids. Where it makes a site's atoms differ, the largest is given. Vzz runs from +18.0 to +24.9 at U and from −5.50 to −4.97 at Ga. An NQR line leaves out the hyperfine field of that order, which would split it.", "The remaining notes are on the crystal's structure and ground state.", "The ground state's moments on uranium are the spins alone, without the orbital moments that spin–orbit coupling brings. The real moments on uranium, and their order, may be quite different, and in many such metals they vanish.", "In its magnetic order, a distortion shifts atoms by up to 0.02 Å, which is averaged out in the structure that is given."]}, "run_times": {"this_property": ["r²SCAN single point with electric field gradients (18 atoms, 576 k-points, spin-polarised): 7.9 min on 16 vCPUs (Intel Xeon).", "r²SCAN single point with electric field gradients on a coarser k-mesh as a check (18 atoms, 245 k-points, spin-polarised): 5.1 min on 16 vCPUs (Intel Xeon).", "r²SCAN single point (18 atoms, 288 k-points, spin-polarised): 2.7 min on 16 vCPUs (AMD EPYC).", "Together these used 4.2 vCPU-hours."]}}